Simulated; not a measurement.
{"compound": "Co(C5Me5)2", "formula": "C20H30Co", "g_per_mol": 329.4, "ligands_with_charges_guessed_from_their_bond_lengths": {"C5Me5": "Cc1c(C)c(C)[c-](C)c1C, bound by 5 C"}, "crystal": "The start is a measured structure (at 100 K, Clark et al., 2009, doi:10.1107/S1600536809007971; COD 2221501). As it's used here, it's in Cmce and is made of molecules, with 2 C20H30Co in a primitive cell.", "method": "Plane-wave PAW DFT in VASP 6.6.1, at 520 eV, without spin–orbit coupling. rev-vdW-DF2 relaxed the crystal, with its cell and in its starting symmetry unless a mode at Γ proved clearly unstable, and the free molecule. r²SCAN-D4, r²SCAN+rVV10 and, in all but the dearest crystals, PBE0-D4 are single points on those structures. The compound is taken to stay this crystal and to evaporate whole: melting, other crystal forms, the loss of a ligand and decomposition weren't calculated, so a value doesn't show that it can be sublimed. Each molecule is in a cube that keeps it over 9 Å from its images, with a dipole correction. The crystal's k-mesh is 2×2×2 for its energies, in a primitive cell of 9.4×9.4×10.0 Å, and repeats over at least 10.5 Å for its relaxation. PBE0's exact exchange is cut off at 7 Å in both phases. No larger or smaller molecule was tried in the vapour. Every method shares rev-vdW-DF2's harmonic vibrations. The crystal has no thermal expansion or disorder, which overstates the entropy of sublimation and the pressure. The gas is ideal, with one conformer and any mirror image. Above its melting point the real pressure is the liquid's, which is lower. The vibrations come from finite differences, of 0.007 Å in the gas and 0.015 Å in the crystal, in a cell of 204 atoms at one k-point, with Phonopy and no dipole–dipole correction. Imaginary modes count as real, and none as under 8 cm⁻¹. By our own approximation, each group that can turn has a weak further spring, so that its entropy tends to a free rotor's and doesn't grow without limit.", "known_errors": ["In a check against measurements, rev-vdW-DF2 met our marks for enthalpies and temperatures, but missed our mark for changes between like compounds. They're mostly halides, carbonyls, cyclopentadienyls and β-diketonates, with no amide or alkoxide. Some vibrations, single points and gases' shapes were redone after its first scores.", "On 69 measured crystals the enthalpy's mean error was 13% in rev-vdW-DF2, 13% in r²SCAN-D4, 19% in r²SCAN+rVV10 and 11% in PBE0-D4, with biases of +8%, +3%, +17% and +3%. Part of that is the measurements', as two of one compound differ by 13% on average, in the 39 that have several. In rev-vdW-DF2 the change between 92 like pairs was off by 14 kJ/mol (81% of its mean size), with the right sign in 40 of the 53 changes of 10 kJ/mol or more.", "On 29, the kelvins at which a measured pressure is reached were off by 8%, 12%, 8% and 12%, in that order of methods, and the pressures by a mean 1.0, 1.6, 1.0 and 1.7 powers of ten. For the 16 metal-organics, hypothetical packings included, log10 of the calculated pressure over the measured one averaged +1.2, +1.9, +0.1 and +2.4, and 9 M(acac)3's entropies of sublimation were 12 to 20% too high, which r²SCAN+rVV10's high enthalpies offset.", "Hypothetical packings were off by 24% in 25 enthalpies and 15% in 6 temperatures, in rev-vdW-DF2. The worst temperature, ZrBr4's, was off by -44%.", "A second DFT program, our DFT code, repeated 44 early crystals' static energies on the same structures. It differed by a mean 1.5% in r²SCAN+rVV10, but was always lower in rev-vdW-DF2: by 4 to 7% for compounds with carbon, and by up to 18% for halides.", "In small crystals, 680 eV (six tested) or finer grids (five) moved the static energies by 0.6% at most. Another 3 Å on the least vacuum and the mesh's least repeat (eleven) moved them by up to 0.3%, or 2% in SbI3. A larger cell for the vibrations moved six crystals' entropies by up to 1.6%, and their lowest optical modes by up to 7%, but in 39 whose first cell had forces of over 0.04 eV/Å it moved the entropy by up to 6%, and in 17 of those a low mode by 10 to 58%. ", "For a random 30 early molecules of over 35 atoms, a longer search of the gas's shapes, from another seed, gained at most 0.6 kJ/mol (0.3% of the static energy). "], "spin": {"net_unpaired_electrons": "1", "about": "The lowest that was found in r²SCAN, for the molecule in its starting shape. It's held in both phases, with the crystal's molecules parallel.", "others_in_kJ_per_mol_above_it": {"3": 122, "5": 513}}, "sublimation": [{"change": "Co(C5Me5)2, crystal → Co(C5Me5)2, gas", "static_energy_kJ_per_mol": {"rev-vdW-DF2": 118.3, "r²SCAN-D4": 103.5, "r²SCAN+rVV10": 122.5, "PBE0-D4": 95.7, "range": "26.8 kJ/mol, 24% of their mean size"}, "enthalpy_at_298_K_kJ_per_mol": {"rev-vdW-DF2": 113.2, "r²SCAN-D4": 98.5, "r²SCAN+rVV10": 117.5, "PBE0-D4": 90.7, "range": "26.8 kJ/mol, 26% of their mean size"}, "entropy_at_298_K_and_1_bar_J_per_mol_K": 216, "zero_point_change_kJ_per_mol": -3.9}], "vapour_pressure_over_the_crystal": {"°C": [25, 100, 150, 200], "log10_Pa": {"r²SCAN-D4": [-1.0, 2.5, 4.1, 5.3], "r²SCAN+rVV10": [-4.3, -0.2, 1.7, 3.2], "PBE0-D4": [5.0, 6.2]}, "K_at_which_it_is_133_Pa_(1_Torr)": {"rev-vdW-DF2": 420, "r²SCAN-D4": 364, "r²SCAN+rVV10": 436, "PBE0-D4": 335, "range": "101 K, 26% of their mean size"}}, "parts_of_the_first_static_energy_kJ_per_mol": {"parting_the_rigid_molecules_in_rev-vdW-DF2": 120.4, "their_relaxing_in_the_gas_in_rev-vdW-DF2": -2.1, "the_D4_term_of_r²SCAN-D4": 70.1, "the_D4_term_of_PBE0-D4": 111.3}, "in_rev-vdW-DF2": {"mean_bonds_Å": {"measured": {"Co–C": 2.101}, "relaxed_crystal": {"Co–C": 2.094}, "gas": {"Co–C": 2.097}}, "crystal": {"stability": "In its first symmetry it had an imaginary mode at Γ, so it was pushed along that and relaxed again. That gained under 0.1 kJ/mol, so the first form was kept.", "density_g_per_cm3": 1.282, "short_contacts_between_molecules_Å": {"C···C": 3.42, "C···H": 2.85, "H···H": 2.41}, "lowest_optical_modes_at_Γ_cm-1": "120i 105i 19 21 47 47 55 60 63 64 66 72", "space_group": "Cmce", "hall_symbol": "-C 2ac 2", "cell_Å_and_degrees": [15.068, 11.382, 9.95, 90.0, 90.0, 90.0], "fractional_sites": "Co 0.0000 0.0000 0.0000; C 0.8939 0.0461 0.2754; C 0.8279 0.8424 0.0785; C 0.5000 0.2254 0.9457; C 0.9516 0.9675 0.1926; C 0.4220 0.3756 0.1064; C 0.5000 0.3236 0.0457; H 0.8814 0.0081 0.3762; H 0.8287 0.0599 0.2275; H 0.4244 0.6329 0.2909; H 0.7827 0.9184 0.0865; H 0.3206 0.3055 0.9768; H 0.3034 0.2750 0.1497; H 0.5000 0.1386 0.9956; H 0.4412 0.2280 0.8801"}, "gas": {"Co(C5Me5)2": {"search": "The learned potential OrbMol-v2 relaxed 24 shaken starts, with any groups turned, and no other isomer tried. DFT relaxed the shape that it has in the crystal's start, and the potential's lowest. They ended within 0.3 kJ/mol. One ring was then turned halfway to its next atom and it was relaxed again, which gained under 0.3 kJ/mol, if anything.", "ligand_atoms_at_bonding_distance": "Co has 10 C", "dipole_D_in_r²SCAN": 0.0, "symmetry_within_0.3_Å": {"symmetry_number": 10}, "lowest_modes_cm-1": "20i 9i 95 103 107 113 114 114 114 132 135 137", "structure_Å": "Co 0.000 0.000 0.000; C 0.463 -1.933 -2.546; C 2.657 -1.821 -0.246; C -2.435 -1.831 -1.173; C 1.142 -1.647 2.577; C -1.990 -1.555 1.975; C 2.435 1.831 1.173; C -0.463 1.933 2.546; C 1.990 1.555 -1.975; C -2.657 1.821 0.246; C -1.142 1.647 -2.577; C 0.173 -1.773 -1.087; C 1.180 -1.721 -0.032; C -1.113 -1.747 -0.479; C 0.510 -1.663 1.222; C -0.907 -1.591 0.944; C 1.113 1.747 0.479; C -0.173 1.773 1.087; C 0.907 1.591 -0.944; C -1.180 1.721 0.032; C -0.510 1.663 -1.222; H 0.589 -2.999 -2.813; H 1.390 -1.417 -2.836; H -0.352 -1.535 -3.169; H 3.219 -1.352 0.575; H 2.981 -2.876 -0.306; H 2.965 -1.336 -1.185; H -3.204 -1.238 -0.654; H -2.374 -1.461 -2.208; H -2.806 -2.872 -1.219; H 2.160 -1.229 2.544; H 0.559 -1.045 3.290; H 1.222 -2.665 3.003; H -2.903 -1.073 1.591; H -1.675 -1.010 2.878; H -2.269 -2.577 2.291; H 2.806 2.872 1.219; H 2.374 1.461 2.208; H 3.204 1.238 0.654; H -1.390 1.417 2.836; H -0.589 2.999 2.813; H 0.352 1.535 3.169; H 1.675 1.010 -2.878; H 2.269 2.577 -2.291; H 2.903 1.073 -1.591; H -2.981 2.876 0.306; H -2.965 1.336 1.185; H -3.219 1.352 -0.575; H -2.160 1.229 -2.544; H -1.222 2.665 -3.003; H -0.559 1.045 -3.290"}}}, "doubts": ["Some of these results are doubtful; see the notes after them."], "notes_on_the_results": {"doubts": ["The crystal has an imaginary mode, of 120i cm⁻¹, so the entropy is less sure.", "Free Co(C5Me5)2 has 1 mode under 15 cm⁻¹ in size. Unless it's only a group's turning, such a mode swings too far in the harmonic model, and each may overstate the pressure two to four times."]}, "run_times": ["r²SCAN single point on a molecule, to choose its spin, in VASP, 3 runs (51 atoms): 155 to 357 s each on 16 vCPUs (AMD EPYC).", "rev-vdW-DF2 relaxation of a crystal and its cell in VASP, 2 runs (102 atoms): 692 to 2,906 s each on 16 vCPUs (AMD EPYC, Intel Xeon).", "rev-vdW-DF2 force constants of a crystal by finite differences in VASP, 3 runs (204 atoms): 2,354 to 2,956 s each on 32 vCPUs (AMD EPYC).", "phonons and free energies from the force constants, in Phonopy (102 atoms): 4 s on 4 vCPUs (Intel Xeon).", "single points on a crystal, up to r²SCAN+rVV10, in VASP (102 atoms): 512 s on 16 vCPUs (AMD EPYC).", "single points on a crystal, up to PBE0, in VASP (102 atoms): 3,478 s on 32 vCPUs (AMD EPYC).", "rev-vdW-DF2 single point on a molecule in its crystal's shape, in VASP (51 atoms): 1,203 s on 16 vCPUs (AMD EPYC).", "a search of a molecule's shapes, with the learned potential OrbMol-v2 (51 atoms): 94 s on 8 vCPUs (Intel Xeon).", "rev-vdW-DF2 relaxation of a molecule in VASP, 3 runs (51 atoms): 585 to 1,380 s each on 16 vCPUs (AMD EPYC).", "rev-vdW-DF2 force constants of a molecule by finite differences in VASP, 3 runs (51 atoms): 1,581 to 1,901 s each on 16 vCPUs (AMD EPYC, Intel Xeon).", "single points on a molecule, up to r²SCAN+rVV10, in VASP (51 atoms): 1,903 s on 16 vCPUs (AMD EPYC).", "single points on a molecule, up to PBE0, in VASP (51 atoms): 1,551 s on 16 vCPUs (AMD EPYC)."]}